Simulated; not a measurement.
{"series": "Ir adatoms on metals' hcp (10-10) faces", "what_changes": "the substrate's metal", "about": "These values are gathered from the members' own records, and the series may have further members that aren't given here. A pair of members is compared in the methods that have both. The methods disagree on it if two put it in opposite orders, each by more than any stated margin, and it's otherwise too close to tell if one is within that margin. Signs are counted likewise. A percentage is null where the mean size is within the margin. Agreement between methods doesn't show that they're right.", "quantities": [{"quantity": "barrier for hopping, in the easiest direction, in eV", "methods_and_checks": ["Plane-wave PAW in the DFT code. Sites and paths were searched on a learned potential that was corrected to each member's first method, and were converged in every semilocal one, while any hybrid's values are single points. A barrier for hopping is the highest saddle on the lowest route that was found from the adatom's lowest site to a copy of it, less that site's energy. On flat faces, mostly of metals, r²SCAN+rVV10's barriers have a median error of 26% against 87 measurements, which misses our mark of 20%."], "members": [{"member": "Co(10-10)", "note": "Its own record lists a doubt.", "RPBE": 0.084, "r²SCAN+rVV10": 0.139}, {"member": "Ru(10-10)", "note": "Its own record lists a doubt.", "PBEsol": 0.581, "r²SCAN+rVV10": 0.611, "RPBE": 0.551}], "agreement": {"margin": 0.02, "r²SCAN+rVV10 against RPBE": {"on_each_member's_sign": {"agree": 2, "disagree": 0}, "on_each_pair's_order": {"agree": 1, "disagree": 0}, "mean_difference": 0.0575, "mean_absolute_difference_as_percent_of_the_mean_size": 18.1, "mean_absolute_difference_in_changes_between_members_as_percent_of_their_mean_size": 1.1}}}, {"quantity": "barrier for hopping, in any other direction, in eV", "methods_and_checks": ["Plane-wave PAW in the DFT code. Sites and paths were searched on a learned potential that was corrected to each member's first method, and were converged in every semilocal one, while any hybrid's values are single points. A barrier for hopping is the highest saddle on the lowest route that was found from the adatom's lowest site to a copy of it, less that site's energy. On flat faces, mostly of metals, r²SCAN+rVV10's barriers have a median error of 26% against 87 measurements, which misses our mark of 20%."], "members": [{"member": "Co(10-10)", "note": "Its own record lists a doubt.", "RPBE": 1.145, "r²SCAN+rVV10": 1.427}, {"member": "Ru(10-10)", "note": "Its own record lists a doubt.", "PBEsol": 1.384, "r²SCAN+rVV10": 1.377, "RPBE": 1.108}], "agreement": {"margin": 0.02, "r²SCAN+rVV10 against RPBE": {"on_each_member's_sign": {"agree": 2, "disagree": 0}, "on_each_pair's_order": {"agree": 1, "disagree": 0}, "mean_difference": 0.275, "mean_absolute_difference_as_percent_of_the_mean_size": 24.5, "mean_absolute_difference_in_changes_between_members_as_percent_of_their_mean_size": 35.1}}}, {"quantity": "barrier for exchange with a surface atom, in eV", "methods_and_checks": ["Plane-wave PAW in the DFT code. Sites and paths were searched on a learned potential that was corrected to each member's first method, and were converged in every semilocal one, while any hybrid's values are single points. In an exchange the adatom takes a surface atom's place, and that atom becomes the adatom. On flat faces, mostly of metals, r²SCAN+rVV10's barriers have a median error of 26% against 87 measurements, which misses our mark of 20%."], "members": [{"member": "Co(10-10)", "note": "Its own record lists a doubt.", "RPBE": 0.871, "r²SCAN+rVV10": 0.82}, {"member": "Ru(10-10)", "note": "Its own record lists a doubt.", "PBEsol": 1.914, "r²SCAN+rVV10": 1.771, "RPBE": 1.693}], "agreement": {"margin": 0.02, "r²SCAN+rVV10 against RPBE": {"on_each_member's_sign": {"agree": 2, "disagree": 0}, "on_each_pair's_order": {"agree": 1, "disagree": 0}, "mean_difference": 0.0135, "mean_absolute_difference_as_percent_of_the_mean_size": 5.0, "mean_absolute_difference_in_changes_between_members_as_percent_of_their_mean_size": 15.7}}}, {"quantity": "adsorption energy, in eV", "methods_and_checks": ["Plane-wave PAW in the DFT code. Sites and paths were searched on a learned potential that was corrected to each member's first method, and were converged in every semilocal one, while any hybrid's values are single points. An adsorption energy is from the clean slab and the free atom, and is negative where the atom binds. Against 26 measured adsorption energies of metal atoms, nearly all on metals, r²SCAN+rVV10's median error is 26% (0.53 eV; always guessing the measured median gives 15%), and it binds too strongly in 21. That misses our mark of 10%."], "members": [{"member": "Co(10-10)", "note": "Its own record lists a doubt.", "RPBE": -5.438, "r²SCAN+rVV10": -6.437}, {"member": "Ru(10-10)", "note": "Its own record lists a doubt.", "PBEsol": -7.602, "r²SCAN+rVV10": -6.755, "RPBE": -5.998}], "agreement": {"margin": 0.02, "all methods": {"on_each_member's_sign": {"agree": 2, "disagree": 0}, "on_each_pair's_order": {"agree": 1, "disagree": 0}}, "r²SCAN+rVV10 against RPBE": {"on_each_member's_sign": {"agree": 2, "disagree": 0}, "on_each_pair's_order": {"agree": 1, "disagree": 0}, "mean_difference": -0.878, "mean_absolute_difference_as_percent_of_the_mean_size": 15.4, "mean_absolute_difference_in_changes_between_members_as_percent_of_their_mean_size": 43.2}}}]}